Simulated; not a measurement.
{"formula": "Na2LiLaBr6", "space_group": "R3", "property": "spin–orbit splittings at the band edges", "method": {"name": "r²SCAN with spin–orbit coupling", "program": "dft", "known_error": "In our tests on 11 semiconductors with no atom heavier than tellurium, r²SCAN's split-off energies were typically 5% under the measured ones (in Carrier and Wei, arXiv:cond-mat/0403409), while its gaps are usually too narrow, and its spin splittings have had only one test against measurement (Sakano et al., arXiv:1205.3005)."}, "notes": ["The bands, and so the gap, were made self-consistent with spin–orbit coupling, with no atom moved.", "Coordinates of k are in the reciprocal axes of the conventional cell.", "The remaining notes are on the crystal's structure and ground state.", "The gap of a halide in r²SCAN+rVV10 is typically 25 to 35% too narrow, by our tests."], "caution": "Some of these results are doubtful; see the notes after them.", "values": {"r²SCAN_gap_without_the_coupling_eV": 4.44, "r²SCAN_gap_with_the_coupling_eV": 4.23, "valence_top_at": "Γ", "conduction_bottom_at": "near k = (0, 0, 0.75)", "valence_spin_splitting_meV": 0, "valence_spin_splitting_coefficient_α_eV_Å": "under 0.05", "conduction_spin_splitting_meV": 4}, "structure": {"cell": {"a": 7.257, "c": 19.683}, "sites": [["Na", "3a", 0, 0, 0], ["Na", "3a", 0, 0, 0.4993], ["Li", "3a", 0, 0, 0.1992], ["La", "3a", 0, 0, 0.6948], ["Br", "9b", 0.0271, 0.6874, 0.2663], ["Br", "9b", 0.0378, 0.3614, 0.7712]], "relaxed_in": "r²SCAN+rVV10", "starting_structure": "a calculated one from the Alexandria database"}, "ground_state": {"method": "r²SCAN+rVV10", "program": "dft", "energy_above_hull_meV_per_atom": 59, "magnetic_order": "none"}, "notes_on_the_results": {"notes": ["Without the coupling, the valence edge at Γ has three levels within 58 meV. With it, the second pair of levels there lies 44 meV lower than the first, and the third 214 meV lower. The closest fit to one threefold level has a split-off energy of 187 meV. That doesn't count as a value, since without the coupling another level lies only 110 meV beyond them, and may be among those pairs.", "Without the coupling, the conduction edge isn't a threefold level that lies clear of the other bands, so it gets no split-off energy.", "Spins at the valence edge: the band's two branches lie within 1 meV of each other. Near Γ they have no splitting that is linear in k, or one with a coefficient under 0.05 eV Å. The fit gives about 0.038, which is too small to be resolved here.", "Spins at the conduction edge: the band's two branches lie 4.3 meV apart. The edge is a valley away from the k-points at which time reversal makes them meet, so it has no linear coefficient."]}, "run_times": {"this_property": ["r²SCAN single point, 2 runs (10 atoms): 14 s (50 k-points) and 22 s (5×5×5 k-mesh) on 4 vCPUs (Intel Xeon).", "r²SCAN single point with band energies, 2 runs (10 atoms, 50 k-points): 17 s (bands at 10 k-points) and 21 s (bands at 41 k-points) on 4 vCPUs (Intel Xeon).", "r²SCAN+SOC single point with band energies (10 atoms, 50 k-points, with a search for the band edges over many further k-points): 38 s on 16 vCPUs (AMD EPYC).", "Together these used 15 vCPU-minutes."]}}